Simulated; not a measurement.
{"series": "The cleavage of MAX-phase crystals on (0 0 0 1)", "what_changes": "the crystal", "about": "These values are gathered from the members' own records, and the series may have further members that aren't given here. A pair of members is compared in the methods that have both. The methods disagree on it if two put it in opposite orders, each by more than any stated margin, and it's otherwise too close to tell if one is within that margin. Signs are counted likewise. A percentage is null where the mean size is within the margin. Agreement between methods doesn't show that they're right.", "quantities": [{"quantity": "the lowest relaxed work of separation, in J/m²", "methods_and_checks": ["The work of separation is the energy to part the crystal at a cut, per unit area, and so is the sum of the two new faces' energies. The rigid one moves the two sides apart with no atom relaxed, and the traction is its slope with the opening. r²SCAN relaxed a member in VASP 6.6.1 (a patched build), and any other functional is a single point on its structures, strained to its own lattice but for HSE06 and r²SCAN+rVV10. The main method missed its check against published measurements, most of them taken from abstracts or at second hand: Griffith's toughness was off by 64% (1.3 MPa√m) at the median of 12 measured planes of metallic crystals, and too low in 9, as plastic flow adds to the real one, and the order was right in 60% of the pairs whose measurements differ by over 30%. The plane of lowest toughness was one that is seen to cleave most readily in 36 of 47 crystals."], "members": [{"member": "Ti2AlC", "note": "r²SCAN gave the host's atoms at the faces moments of up to 0.52 μB, though the crystal isn't a magnet. It tends to overstate metals' magnetism.", "r2SCAN": 3.92, "PBEsol": 4.05, "RPBE": 3.5, "r2SCAN+rVV10": 4.28}, {"member": "Ti2AlN", "note": "r²SCAN gave the host's atoms at the faces moments of up to 0.48 μB, though the crystal isn't a magnet. It tends to overstate metals' magnetism.", "r2SCAN": 4.69, "PBEsol": 4.72, "RPBE": 4.13, "r2SCAN+rVV10": 5.07}, {"member": "V2AlC", "note": "From either of two starts, a single point for PBEsol's value kept under half the moments of the state that it repeats, so it may be another magnetic state's. From either of two starts, a single point for RPBE's value kept under half the moments of the state that it repeats, so it may be another magnetic state's. r²SCAN gave the host's atoms at the faces moments of up to 0.47 μB, though the crystal isn't a magnet. It tends to overstate metals' magnetism.", "r2SCAN": 5.0, "PBEsol": 5.04, "RPBE": 4.35, "r2SCAN+rVV10": 5.44}], "agreement": {"margin": 0.03, "all methods": {"on_each_member's_sign": {"agree": 3, "disagree": 0}, "on_each_pair's_order": {"agree": 3, "disagree": 0}}, "PBEsol against r2SCAN": {"on_each_member's_sign": {"agree": 3, "disagree": 0}, "on_each_pair's_order": {"agree": 3, "disagree": 0}, "mean_difference": 0.0667, "mean_absolute_difference_as_percent_of_the_mean_size": 1.5, "mean_absolute_difference_in_changes_between_members_as_percent_of_their_mean_size": 9.3}, "RPBE against r2SCAN": {"on_each_member's_sign": {"agree": 3, "disagree": 0}, "on_each_pair's_order": {"agree": 3, "disagree": 0}, "mean_difference": -0.543, "mean_absolute_difference_as_percent_of_the_mean_size": 12.0, "mean_absolute_difference_in_changes_between_members_as_percent_of_their_mean_size": 21.3}, "r2SCAN+rVV10 against r2SCAN": {"on_each_member's_sign": {"agree": 3, "disagree": 0}, "on_each_pair's_order": {"agree": 3, "disagree": 0}, "mean_difference": 0.393, "mean_absolute_difference_as_percent_of_the_mean_size": 8.7, "mean_absolute_difference_in_changes_between_members_as_percent_of_their_mean_size": 7.4}}}, {"quantity": "the rigid work of separation, in J/m²", "methods_and_checks": ["The work of separation is the energy to part the crystal at a cut, per unit area, and so is the sum of the two new faces' energies. The rigid one moves the two sides apart with no atom relaxed, and the traction is its slope with the opening. r²SCAN relaxed a member in VASP 6.6.1 (a patched build), and any other functional is a single point on its structures, strained to its own lattice but for HSE06 and r²SCAN+rVV10. The main method missed its check against published measurements, most of them taken from abstracts or at second hand: Griffith's toughness was off by 64% (1.3 MPa√m) at the median of 12 measured planes of metallic crystals, and too low in 9, as plastic flow adds to the real one, and the order was right in 60% of the pairs whose measurements differ by over 30%. The plane of lowest toughness was one that is seen to cleave most readily in 36 of 47 crystals."], "members": [{"member": "Ti2AlC", "note": "r²SCAN gave the host's atoms at the faces moments of up to 0.52 μB, though the crystal isn't a magnet. It tends to overstate metals' magnetism.", "r2SCAN": 3.95, "PBEsol": 4.09, "RPBE": 3.52, "r2SCAN+rVV10": 4.31}, {"member": "Ti2AlN", "note": "r²SCAN gave the host's atoms at the faces moments of up to 0.48 μB, though the crystal isn't a magnet. It tends to overstate metals' magnetism.", "r2SCAN": 4.7, "PBEsol": 4.73, "RPBE": 4.15, "r2SCAN+rVV10": 5.08}, {"member": "V2AlC", "note": "From either of two starts, a single point for PBEsol's value kept under half the moments of the state that it repeats, so it may be another magnetic state's. From either of two starts, a single point for RPBE's value kept under half the moments of the state that it repeats, so it may be another magnetic state's. r²SCAN gave the host's atoms at the faces moments of up to 0.47 μB, though the crystal isn't a magnet. It tends to overstate metals' magnetism.", "r2SCAN": 5.04, "PBEsol": 5.13, "RPBE": 4.43, "r2SCAN+rVV10": 5.48}], "agreement": {"margin": 0.03, "all methods": {"on_each_member's_sign": {"agree": 3, "disagree": 0}, "on_each_pair's_order": {"agree": 3, "disagree": 0}}, "PBEsol against r2SCAN": {"on_each_member's_sign": {"agree": 3, "disagree": 0}, "on_each_pair's_order": {"agree": 3, "disagree": 0}, "mean_difference": 0.0867, "mean_absolute_difference_as_percent_of_the_mean_size": 1.9, "mean_absolute_difference_in_changes_between_members_as_percent_of_their_mean_size": 10.1}, "RPBE against r2SCAN": {"on_each_member's_sign": {"agree": 3, "disagree": 0}, "on_each_pair's_order": {"agree": 3, "disagree": 0}, "mean_difference": -0.53, "mean_absolute_difference_as_percent_of_the_mean_size": 11.6, "mean_absolute_difference_in_changes_between_members_as_percent_of_their_mean_size": 16.5}, "r2SCAN+rVV10 against r2SCAN": {"on_each_member's_sign": {"agree": 3, "disagree": 0}, "on_each_pair's_order": {"agree": 3, "disagree": 0}, "mean_difference": 0.393, "mean_absolute_difference_as_percent_of_the_mean_size": 8.6, "mean_absolute_difference_in_changes_between_members_as_percent_of_their_mean_size": 7.3}}}, {"quantity": "the peak of the rigid traction, in GPa", "methods_and_checks": ["The work of separation is the energy to part the crystal at a cut, per unit area, and so is the sum of the two new faces' energies. The rigid one moves the two sides apart with no atom relaxed, and the traction is its slope with the opening. r²SCAN relaxed a member in VASP 6.6.1 (a patched build), and any other functional is a single point on its structures, strained to its own lattice but for HSE06 and r²SCAN+rVV10. The main method missed its check against published measurements, most of them taken from abstracts or at second hand: Griffith's toughness was off by 64% (1.3 MPa√m) at the median of 12 measured planes of metallic crystals, and too low in 9, as plastic flow adds to the real one, and the order was right in 60% of the pairs whose measurements differ by over 30%. The plane of lowest toughness was one that is seen to cleave most readily in 36 of 47 crystals."], "members": [{"member": "Ti2AlC", "note": "r²SCAN gave the host's atoms at the faces moments of up to 0.52 μB, though the crystal isn't a magnet. It tends to overstate metals' magnetism.", "r2SCAN": 26.7, "PBEsol": 26.0, "RPBE": 23.6, "r2SCAN+rVV10": 27.5}, {"member": "Ti2AlN", "note": "r²SCAN gave the host's atoms at the faces moments of up to 0.48 μB, though the crystal isn't a magnet. It tends to overstate metals' magnetism.", "r2SCAN": 29.0, "PBEsol": 27.9, "RPBE": 25.4, "r2SCAN+rVV10": 29.7}, {"member": "V2AlC", "note": "From either of two starts, a single point for PBEsol's value kept under half the moments of the state that it repeats, so it may be another magnetic state's. From either of two starts, a single point for RPBE's value kept under half the moments of the state that it repeats, so it may be another magnetic state's. r²SCAN gave the host's atoms at the faces moments of up to 0.47 μB, though the crystal isn't a magnet. It tends to overstate metals' magnetism.", "r2SCAN": 31.7, "PBEsol": 30.8, "RPBE": 27.6, "r2SCAN+rVV10": 32.6}], "agreement": {"margin": 0.3, "all methods": {"on_each_member's_sign": {"agree": 3, "disagree": 0}, "on_each_pair's_order": {"agree": 3, "disagree": 0}}, "PBEsol against r2SCAN": {"on_each_member's_sign": {"agree": 3, "disagree": 0}, "on_each_pair's_order": {"agree": 3, "disagree": 0}, "mean_difference": -0.9, "mean_absolute_difference_as_percent_of_the_mean_size": 3.1, "mean_absolute_difference_in_changes_between_members_as_percent_of_their_mean_size": 8.0}, "RPBE against r2SCAN": {"on_each_member's_sign": {"agree": 3, "disagree": 0}, "on_each_pair's_order": {"agree": 3, "disagree": 0}, "mean_difference": -3.6, "mean_absolute_difference_as_percent_of_the_mean_size": 12.4, "mean_absolute_difference_in_changes_between_members_as_percent_of_their_mean_size": 20.0}, "r2SCAN+rVV10 against r2SCAN": {"on_each_member's_sign": {"agree": 3, "disagree": 0}, "on_each_pair's_order": {"agree": 3, "disagree": 0}, "mean_difference": 0.8, "mean_absolute_difference_as_percent_of_the_mean_size": 2.7, "mean_absolute_difference_in_changes_between_members_as_percent_of_their_mean_size": 4.0}}}, {"quantity": "Griffith's toughness at its least, in MPa√m", "methods_and_checks": ["The work of separation is the energy to part the crystal at a cut, per unit area, and so is the sum of the two new faces' energies. The rigid one moves the two sides apart with no atom relaxed, and the traction is its slope with the opening. r²SCAN relaxed a member in VASP 6.6.1 (a patched build), and any other functional is a single point on its structures, strained to its own lattice but for HSE06 and r²SCAN+rVV10. The main method missed its check against published measurements, most of them taken from abstracts or at second hand: Griffith's toughness was off by 64% (1.3 MPa√m) at the median of 12 measured planes of metallic crystals, and too low in 9, as plastic flow adds to the real one, and the order was right in 60% of the pairs whose measurements differ by over 30%. The plane of lowest toughness was one that is seen to cleave most readily in 36 of 47 crystals."], "members": [{"member": "Ti2AlC", "note": "r²SCAN gave the host's atoms at the faces moments of up to 0.52 μB, though the crystal isn't a magnet. It tends to overstate metals' magnetism.", "r2SCAN": 1.06}, {"member": "Ti2AlN", "note": "r²SCAN gave the host's atoms at the faces moments of up to 0.48 μB, though the crystal isn't a magnet. It tends to overstate metals' magnetism.", "r2SCAN": 1.2}, {"member": "V2AlC", "note": "From either of two starts, a single point for PBEsol's value kept under half the moments of the state that it repeats, so it may be another magnetic state's. From either of two starts, a single point for RPBE's value kept under half the moments of the state that it repeats, so it may be another magnetic state's. r²SCAN gave the host's atoms at the faces moments of up to 0.47 μB, though the crystal isn't a magnet. It tends to overstate metals' magnetism.", "r2SCAN": 1.31}]}]}